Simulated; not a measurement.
{"formula": "NaCeTiO4", "space_group": "P4/nmm", "property": "refractive index and optical absorption", "method": {"name": "r²SCAN+U by independent particles, moved to HSE06's gap, without excitons, local fields, phonons or spin–orbit coupling", "program": "dft", "known_error": "We have no test on magnets, and in our tests on 54 other crystals with direct gaps over 1.2 eV, it missed the refractive index measured below the gap by 3% on average."}, "notes": ["Spin–orbit coupling, which is left out, splits a partly filled f shell, and may change the gap and this spectrum markedly.", "The onsets share the error of HSE06's gap. We have no test on such magnets, and in our tests on 44 magnetic insulators of 3d metals HSE06 missed the measured gap by 0.7 eV on average.", "The remaining notes are on the crystal's structure and ground state.", "In our tests on UO₂, CeO₂ and CeF₃, the gap in r²SCAN+U was about 1 to 3 eV too narrow (against the measured gaps in Chen and Kaltsoyannis, J. Phys. Chem. C 126, 11426, 2022; Lukens et al., Chemical Science, 2023; and Itoh et al., Journal of Luminescence, 2009).", "r²SCAN+U can choose the wrong magnetic order, or give one to a crystal that really has none."], "caution": "Some of these results are doubtful; see the notes after them.", "values": {"refractive_index_at_long_wavelengths": 2.0, "electronic_permittivity": 4.01, "refractive_index_at_589_nm": 2.13, "refractive_index_at_589_nm_by_polarisation": {"across c": 2.15, "along c": 2.07}, "birefringence_at_long_wavelengths": 0.056, "birefringence_at_589_nm": 0.256, "abbe_number": null, "onset_of_direct_absorption_at_1_per_μm_eV": 2.14, "onset_above_band_gap_eV": 0.31, "onset_of_direct_absorption_at_10_per_μm_eV": 5.67, "direct_absorption_at_589_nm_per_μm": 0.15, "efficiency_of_an_ideal_solar_cell_0.5_μm_thick_by_direct_absorption_percent": 12.9}, "structure": {"origin_choice": 2, "cell": {"a": 3.74, "c": 13.113}, "sites": [["Na", "2c", 0.25, 0.25, 0.0819], ["Ce", "2c", 0.25, 0.25, 0.3913], ["Ti", "2c", 0.25, 0.25, 0.7747], ["O", "2c", 0.25, 0.25, 0.5697], ["O", "2c", 0.25, 0.25, 0.9079], ["O", "4f", 0.75, 0.25, 0.2625]], "relaxed_in": "r²SCAN+U (U = 1 eV on Ce and 1.4 eV on Ti)", "starting_structure": "a calculated one, made by putting other elements into a structure from the Materials Project or the Crystallography Open Database and relaxing it with the learned potential PET-OMat"}, "ground_state": {"method": "r²SCAN+U", "program": "dft", "energy_above_hull_meV_per_atom": 15, "magnetic_order": "ferromagnetic", "kind_of_order_is_decided_in_this_method": false}, "notes_on_the_results": {"notes": ["Every transition is moved up by 1.47 eV, which makes the least direct gap 1.82 eV, as in HSE06. That is also its band gap.", "The transition across r²SCAN+U's least direct gap, at Z, is forbidden or nearly so: its Kane energy 2|p|²/m is under 0.01 eV. No transition at that point up to 3.0 eV higher has a mean Kane energy of 1 eV.", "Direct absorption that is under 1 per μm, but can still matter in a thick piece, begins at the least direct gap of 1.82 eV.", "Some polarisation reaches 1 per μm at 2.12 eV, and at 3.24 eV all of them do, a spread of 1.12 eV. By axis, it is first reached at 2.13 eV across c and 3.18 eV along c. In between, the strongest absorption falls back to 1.6 per μm, at 3.20 eV.", "Up to 9 eV, the mean ε₂, smoothed by 0.1 eV, has peaks of 0.33 at 2.3 eV, 0.26 at 3.4 eV and 5.0 at 8.6 eV.", "Light of 589 nm lies above the direct gap, so the index there is the real part of a complex one, which we haven't tested and which can change fast with the wavelength. The mean index doesn't rise from 656 nm to 486, where it is 2.06 and 2.04, so it has no Abbe number.", "Sunlight (AM1.5G) offers 19.0 mA/cm² above the band gap of 1.82 eV, of which a film 500 nm thick on a mirror, with no reflection at its front, absorbs 9.3. With only the radiative loss of a perfect absorber with that gap, a film's efficiency would be 12.9%. That is as uncertain as the absorption near the edge.", "The shift exceeds the gap that it corrects, so the strength of the absorption near the edge is uncertain. Where that absorption is strong, the index is uncertain too, even at long wavelengths. In a magnet one shift for all transitions is crude, and those within an ion's own shell, which colour many such crystals, are missing. Its magnetic order, with its orbitals, has less symmetry than the given structure, and so adds to any difference between polarisations. Domains, or warmth, would average that part out. r²SCAN+U misplaces the f levels of Ce, so the transitions from or to them are unreliable.", "The order of its spins splits polarisations that the given structure makes alike, so the spread of the onsets is unsure, and the birefringence may owe something to that order.", "The remaining notes are on the crystal's structure and ground state.", "The magnetic order is undecided, since the lowest states are too close to rank with confidence.", "The gap depends on the order: in r²SCAN+U and on the same k-points, another state, with opposed spins and no net moment, has a gap that is 0.06 eV wider.", "An order of the f orbitals strains the crystal by up to 0.3%, which is averaged out in the structure that is given."]}, "run_times": {"this_property": ["HSE06 single point with band energies (14 atoms, 36 k-points, bands at 3 k-points, spin-polarised): 2.9 min on 16 vCPUs (Intel Xeon).", "r²SCAN+U single point with independent-particle optics, 2 runs (14 atoms, 196 k-points, spin-polarised): 16 s (1 k-point for the optics, 51 empty bands) and 6.5 min (75 empty bands, k·p interpolation between the k-points) on 16 vCPUs.", "Together these used 2.6 vCPU-hours."]}}